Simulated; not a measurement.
{"step": "cyclo[CH(SiCl3)CHCHCHCH]* → (Cp)* + SiCl3*", "abbreviations": {"Cp": "cyclopentadienyl, C5H5"}, "face": "IrSi(011)", "about": "Part of a network of reactions for the thermal atomic layer deposition of IrSi on itself. The slab was cut from the crystal at rev-vdW-DF2's lattice (a = 5.556, b = 3.295, c = 6.265 Å), and is 7.4 Å thick, with its lowest 50% of atoms held and Si outermost. In rev-vdW-DF2 it had the lowest surface energy, by only 1 to 3%, of 38 endings of 9 low-index faces that aren't polar, each in its smallest cell, at chemical potentials midway between those of the film's equilibria with its two neighbouring solids. In rev-vdW-DF2's tests of this slab with Cl, CO and an adatom, a finer k-mesh than the energies' moved an energy of adsorption by up to 0.03 eV (1.6%), and more held layers by 0.07 eV (4.1%), where the percentages are of those energies' mean size.", "method": "Plane-wave PAW DFT in our DFT code. rev-vdW-DF2 made the structures and vibrations, from starts that learned potentials proposed, and r²SCAN+rVV10, optB88-vdW and RPBE are single points on those structures. optB88-vdW is close kin to rev-vdW-DF2, so their agreement shows little, and RPBE has no dispersion, so it binds large fragments too weakly. A star marks what is adsorbed. Each fragment is alone in its cell on a clean face, where a film that grows is crowded and rough. Energies are electronic, with no zero-point energy unless they say so. The slab is Ir48Si48, with its lowest 48 atoms held, in a cell of 1.57 nm² by 27.5 Å, with a dipole correction. Its k-mesh is 2×2 shifted for structures and 2×2 shifted for energies, which are extrapolated from a Gaussian smearing of 0.2 eV. Each energy had a search for lower electronic states. rev-vdW-DF2's also tested for a magnet, and the other methods have spin only where it found one. Wavenumbers are with the slab held still, so by the reduced mass the stretch of a bond to one of its atoms is too low, by up to about half where that atom is much the lighter. Reactants and products are each at their lowest found, and apart, from runs that aren't among those timed here. For a metal complex that any cycle doses, a whole silane, H2, O2, O3 and N2O, that is only among the forms in which it lands from the gas. Free molecules and solids were relaxed in rev-vdW-DF2 too, in cells and meshes of their own, and each method has one cutoff for them and the slab. Atoms count as bonded within 1.22 times the sum of their covalent radii plus 0.1 Å, and hollows of different stacking aren't told apart.", "search": "The learned potential PET-MAD began 18 scans and 40 guesses with the bonds half made, and refined the lowest, which it also tried at 24 other places. Another learned potential climbed from 32 copies of the lowest tops. DFT tried 4 of the lowest paths, and a lower one may exist. Moves between sites and conformers are taken to be faster than the step. One calculator jumped between all these structures, which is the likely cause of any warning on its trajectory's energy.", "known_errors": ["Against 15 barriers of small molecules on Ru, Rh, Ir and NiAl, derived from measurements (three are those of functionals that match molecular beams, one of them RPBE), the mean absolute error was 0.41 eV (46% of the mean size) in rev-vdW-DF2, 0.50 (55%) in r²SCAN+rVV10, 0.35 (39%) in optB88-vdW and 0.16 (18%) in RPBE. On average rev-vdW-DF2 put the 7 from the gas 0.56 eV (77%) too low, the 5 splittings on the surface 0.29 eV (31%) too low and the 3 recombinations 0.28 eV (22%) too high. In rev-vdW-DF2, 29 differences between them of over 0.2 eV (0.87 on average) were 58% off, and 86% had the right sign. So rev-vdW-DF2 missed our pass mark (0.2 eV and 25%, with differences under 50% off and 85% right in sign). RPBE met it. Trends between faces are barely tested. No measured case had a halogen, a precursor or a large ligand, or was on Mo or a silicide.", "A random 162 steps were searched again on PET-MAD alone, about three times as hard and from another seed. In rev-vdW-DF2 its top was over 0.1 eV lower (about 14% of a typical barrier) in 24, and that much higher in 11. Only 10 of the lower ones were converged saddles that lead to the products, and those were at most 0.5 eV lower.", "As a test of the program alone, VASP made r²SCAN+rVV10 single points on the same structures for 1099 steps of smaller fragments without spin. Its barriers differed from our DFT code's by a mean 0.004 eV (0.6% of their mean size), and by at most 0.03."], "outcome": "The top is a saddle that was converged on DFT's forces, with a negative curvature along its mode. DFT relaxations from its two sides gave the structures before and after it. Those could stop at 0.05 eV/Å, so either may be a shelf and no true minimum.", "top_above_the_reactants_eV": {"rev-vdW-DF2": 1.64, "r²SCAN+rVV10": 2.0, "optB88-vdW": 1.51, "RPBE": 1.72, "range": "0.49 eV, 29% of their mean size (0.49 eV without RPBE)"}, "top_above_the_free_molecule_eV": {"rev-vdW-DF2": -0.2, "r²SCAN+rVV10": -0.22, "optB88-vdW": -0.22, "RPBE": 1.21, "range": "1.43 eV, 309% of their mean size (0.02 eV without RPBE)", "signs": "differ, but only by RPBE's"}, "reaction_energy_eV": {"rev-vdW-DF2": -0.64, "r²SCAN+rVV10": -0.7, "optB88-vdW": -0.61, "RPBE": -0.3, "range": "0.40 eV, 71% of their mean size (0.09 eV without RPBE)", "signs": "agree"}, "rates": {"about": "By transition-state theory, at kT/h over the highest in free energy of the top and the two sides, with no tunnelling, diffusion or count of equivalent paths. Where two fragments meet, a constant is per site, and is to be multiplied by both coverages. The adsorbate's atoms vibrate harmonically on a rigid slab, with imaginary modes and those under 50 cm⁻¹ raised to that, which understates the entropy of what is loosely bound.", "°C": [200, 300, 400], "forward": {"rev-vdW-DF2_zero_point_change_to_the_top_eV": -0.1, "rev-vdW-DF2_prefactor_over_the_top_at_300_°C_per_s": "1.6e+14", "log10_rate_constant_per_s": {"rev-vdW-DF2": [-2.3, 0.7, 2.8], "r²SCAN+rVV10": [-6.2, -2.5, 0.1], "optB88-vdW": [-0.9, 1.8, 3.8], "RPBE": [-3.2, -0.1, 2.2], "range": [5.3, 4.3, 3.7], "range_without_RPBE": [5.3, 4.3, 3.7]}}, "backward": {"rev-vdW-DF2_zero_point_change_to_the_top_eV": -0.05, "rev-vdW-DF2_prefactor_over_the_top_at_300_°C_per_s": "6.0e+13", "log10_rate_constant_per_s": {"rev-vdW-DF2": [-10.1, -5.8, -2.9], "r²SCAN+rVV10": [-14.6, -9.6, -6.0], "optB88-vdW": [-8.4, -4.5, -1.7], "RPBE": [-7.3, -3.5, -0.9], "range": [7.3, 6.1, 5.1], "range_without_RPBE": [6.2, 5.1, 4.3]}}, "from_the_gas": {"about": "Of an ideal gas that is trapped at every collision, and then either leaves or takes this step, on 15 sites a nm².", "collisions_per_site_and_s_at_10_Pa": [5700.0, 5200.0, 4800.0], "log10_chance_per_collision": {"rev-vdW-DF2": [-2.9, -3.2, -3.3], "r²SCAN+rVV10": [-2.7, -3.0, -3.2], "optB88-vdW": [-2.6, -3.0, -3.1], "RPBE": [-17.9, -15.6, -13.9], "range": [15.3, 12.6, 10.8], "range_without_RPBE": [0.3, 0.2, 0.2]}}}, "in_rev-vdW-DF2": {"apart": {"cyclo[CH(SiCl3)CHCHCHCH]*": "C to 1 Si (×2); C to 1 Ir (×2)", "(Cp)*": "C to 1 Ir; C to 1 Si (×2)", "SiCl3*": "Si to 1 Ir; Cl to 1 Si"}, "along_the_path": {"before": {"eV_against_the_top_on_the_structures_mesh": -1.44, "parting_Si2–C5_Å": 1.87, "bonded": "C to 1 Si (×2)"}, "top": {"eV_against_the_top_on_the_structures_mesh": 0.0, "parting_Si2–C5_Å": 2.59, "bonded": "Cl to 1 Si; C to 1 Si (×2)"}, "after": {"eV_against_the_top_on_the_structures_mesh": -1.61, "parting_Si2–C5_Å": 3.47, "bonded": "Cl to 1 Si (×2); Si to 1 Ir and 1 Si; C to 1 Ir; C to 1 Si (×2)"}}, "at_the_top": {"bonds_to_the_slab_Å": {"Cl3–Si(s)": [2.27], "C7–Si(s)": [2.03], "C13–Si(s)": [2.06]}, "own_bonds_Å": {"Cl1–Si2": 2.12, "Si2–Cl3": 2.51, "Si2–Cl4": 2.1, "C5–C7": 1.48, "C7–C9": 1.48, "C9–C11": 1.36, "C5–C13": 1.48, "C11–C13": 1.48}, "bader_charge_e": -1.27, "bader_charges_e": {"Cl1": -0.73, "Si2": 1.6, "Cl3": -0.67, "Cl4": -0.7, "C5": -0.11, "C7": -0.47, "C9": -0.04, "C11": -0.03, "C13": -0.43}, "work_function_eV": {"clean": 4.95, "with_it": 5.01}, "largest_move_of_a_slab_atom_Å": 0.26, "wavenumbers_cm-1": "121i 27 45 55 65 70 97 122 134 138 176 179 188 223 227 307 435 466 567 600 740 750 793 849 863 896 907 954 967 994 1005 1089 1201 1233 1259 1336 1516 2949 3010 3022 3113 3131", "structure_Å": "Cl1 0.00 0.00 3.15; Si2 -1.75 -1.09 3.64; Cl3 -1.19 -3.17 2.35; Cl4 -1.29 -1.94 5.51; C5 -3.31 0.01 1.89; H6 -2.64 -0.67 1.35; C7 -3.06 1.46 2.05; H8 -2.07 1.78 2.41; C9 -4.28 1.97 2.72; H10 -4.39 2.99 3.07; C11 -5.24 1.01 2.75; H12 -6.26 1.13 3.12; C13 -4.75 -0.23 2.10; H14 -5.06 -1.21 2.51; Si(s) -0.85 -3.35 0.11; Si(s) -3.07 2.12 0.13; Si(s) -5.46 -0.35 0.17"}}, "notes": ["cyclo[CH(SiCl3)CHCHCHCH]* is taken as it lands from the gas, with no full bond from its Si to the slab. A form with one may be much lower, and may be the one in which it lands on another face."], "run_times": ["a search for a fragment's poses with the learned potential PET-MAD (110 atoms): 984 s on 16 vCPUs (AMD EPYC).", "a search for a step's saddles with the learned potential PET-MAD (110 atoms): 1,652 s on 16 vCPUs (AMD EPYC).", "rev-vdW-DF2 search for a saddle and its ends in our DFT code, with the learned potential PET-MAD choosing the steps, 2 runs (110 atoms): 898 to 3,452 s each on 16 vCPUs (AMD EPYC, Intel Xeon).", "rev-vdW-DF2 relaxation of a slab in our DFT code (96 atoms): 55 s on 16 vCPUs (AMD EPYC).", "rev-vdW-DF2 single point on a slab in our DFT code, with a search for lower electronic states, 3 runs (96 to 110 atoms): 26 to 303 s each on 16 vCPUs (AMD EPYC).", "r²SCAN+rVV10 single point on a slab in our DFT code, with a search for lower electronic states, 2 runs (96 to 110 atoms): 161 to 596 s each on 16 vCPUs (AMD EPYC, Intel Xeon).", "optB88-vdW single point on a slab in our DFT code, with a search for lower electronic states, 2 runs (96 to 110 atoms): 31 to 60 s each on 16 vCPUs (AMD EPYC).", "RPBE single point on a slab in our DFT code, with a search for lower electronic states, 2 runs (96 to 110 atoms): 26 to 37 s each on 16 vCPUs (AMD EPYC).", "searches for saddles and their ends with a learned potential, and not DFT (110 atoms): 25 s on one shared H100.", "rev-vdW-DF2 force constants of an adsorbate by finite differences in our DFT code, 3 runs (110 atoms): 580 to 1,026 s each on 16 vCPUs (AMD EPYC, Intel Xeon)."]}